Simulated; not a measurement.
{"molecule": "GaBr2I", "what": "The cross section and rate for the ionisation of dibromoiodogallium by electrons, with its polarisability, in the gas", "formula": "Br2GaI", "about": "Each species is calculated as one molecule in vacuum, in its lowest form found. Molecules are chosen to fill series, and some have never been made.", "series": ["The ions of MBr2I, in the gas", "The ions of GaIX2, in the gas", "The ions of GaBr2X, in the gas", "The ions of GaBrₙI, in the gas", "The ions of GaBr₃₋ₙIₙ, in the gas"], "method": {"structure": "The lowest form found of the neutral, a singlet, from starts that the learned potential OrbMol-v2 proposed. It was relaxed in ωB97X-D3(BJ), in PySCF.", "cross_section": "The binary-encounter-Bethe (BEB) model of Kim and Rudd (Phys. Rev. A 50, 3954), a formula with no fitted constant, on the binding and kinetic energies of Hartree–Fock orbitals from PySCF 2.15.1. Those are in def2-TZVP. The level with the largest share (92%) of the orbital that ωB97X-D3(BJ)'s ion lacks is moved to ωB97M-V's vertical ionisation energy, as is any that lies above that, and the others keep Hartree–Fock's energies, which are often too deep. The rates depend strongly on those levels, so they're rougher than the peak. It's the total over all the ions that a collision gives, but leaves out excitation followed by autoionisation. Orbitals of like energies are listed together. Atoms beyond Ne have that basis uncontracted, and SBKJC core potentials, after Huo and Kim (Chem. Phys. Lett. 319, 576). Ionisation from those cores is left out.", "on_G₀W₀'s_levels": "The same sum, on ωB97X-D3(BJ)'s orbitals in that basis, with their binding energies from PySCF's G₀W₀ (density-fitted, by analytic continuation), and with no level moved. Each estimates a band of the photoelectron spectrum, without spin–orbit coupling, though beyond about 20 eV a real band often breaks up into satellites. Levels that DFT puts deeper than 40 eV only keep DFT's energies, and are marked so. A level's make-up is Löwdin's, in the free atoms' orbitals.", "dipole_and_polarisability": "ωB97M-V without its VV10 term, in PySCF, with all electrons in x2c-TZVPPall and diffuse functions. The polarisability is the electronic part alone, from the dipole in small static fields."}, "checks_against_measurements": ["On 13 measured peak cross sections of main-group molecules (etchants, CO2 and halides of Si, Ga, Ge and Sn), BEB on Hartree–Fock's levels is off by a mean of 1.54 Å² (20.6%), and it misses the limits that were set beforehand (20% in values, 50% in their differences, and 85% of those with the right sign). Its mean signed error is -9.8%, and its largest is 3.71 Å². Its differences between related molecules are 38% off, and 10 of the 11 that are clearly not zero have the right sign. On those 13, BEB on G₀W₀'s levels is off by 22.7%, and misses the limits too. On 7 more (alcohols, oxides of nitrogen and C2H2), which are too few to judge, the two are off by 12.5% and 20.6%, or 16.1% and 19.5% with a rough value for SiMe4.", "The rates, and the cross sections away from the peak, aren't checked.", "On 240 measured photoelectron bands up to 20 eV, of 50 small closed-shell molecules with no metal (matched in order), G₀W₀ is off by a mean of 0.24 eV (1.6%) and at most 1.0 eV, which passes the limit of 3% that was set beforehand. On 58 measured first bands of closed shells, many with heavy atoms, G₀W₀ is off by a mean of 0.15 eV (1.3%) and at most 0.5 eV, which passes the limit of 3% that was set beforehand. Radicals' aren't checked.", "On 16 measured polarisabilities (of hydrides, halides, three metallocenes and OsO4), ωB97M-V is off by a mean of 0.31 Å³ (3.6%), which passes the limit of 6% that was set beforehand, as do its trends. It had no case like this one, so this counts as unchecked."], "vertical_ionisation_energy_eV": {"ωB97M-V": 10.05, "PBE0-D3(BJ)": 9.86, "r²SCAN-D4": 9.67, "B2GP-PLYP-D3(BJ)": 10.03, "CCSD(T)": 10.08}, "Hartree–Fock_orbitals_[binding_eV,kinetic_eV,electrons]": [[10.7, 14.9, 2, "moved to the ionisation energy"], [10.9, 14.2, 2], [11.6, 20.9, 4], [11.8, 19.0, 2], [12.4, 16.5, 2], [13.0, 16.6, 2], [13.3, 20.2, 2], [16.2, 18.6, 2], [24.9, 13.3, 2], [28.1, 21.2, 2], [28.5, 18.9, 2], [34.5, 349.1, 10], [125.7, 166.7, 6], [181.6, 88.6, 2]], "BEB_cross_section_Å²": {"12 eV": 0.674, "15 eV": 3.31, "20 eV": 7.34, "30 eV": 11.9, "50 eV": 14.8, "70 eV": 15.0, "100 eV": 14.0, "200 eV": 10.6, "500 eV": 6.12, "1000 eV": 3.72}, "its_peak": {"eV": 62, "Å²": 15.1}, "BEB_rate_coefficient_for_Maxwellian_electrons_m³_per_s": {"kT = 2 eV": {"value": 4.7e-16, "with_the_methods'_highest_and_lowest_ionisation_energies": [4.7e-16, 5.2e-16]}, "kT = 3 eV": {"value": 4e-15, "with_the_methods'_highest_and_lowest_ionisation_energies": [4e-15, 4.2e-15]}, "kT = 5 eV": {"value": 2.5e-14, "with_the_methods'_highest_and_lowest_ionisation_energies": [2.5e-14, 2.6e-14]}, "kT = 10 eV": {"value": 1.2e-13, "with_the_methods'_highest_and_lowest_ionisation_energies": [1.2e-13, 1.2e-13]}}, "on_G₀W₀'s_levels": {"G₀W₀_levels_[binding_eV,kinetic_eV,electrons,make-up]": [[10.4, 15.4, 4, "84% I 5p"], [11.1, 21.4, 6, "88% Br 4p"], [11.8, 16.5, 2, "76% Br 4p"], [12.4, 17.2, 2, "45% Br 4p, 34% I 5p"], [12.7, 20.9, 2, "76% Br 4p"], [15.4, 19.7, 2, "41% Br 4p, 32% Ga 4s"], [21.7, 18.8, 2, "80% I 5s"], [24.3, 47.8, 4, "77% Br 4s"], [28.0, 338.4, 10, "96% Ga 3d"], [107.5, 165.6, 6, "100% Ga 3p", "DFT's"], [158.3, 87.9, 2, "100% Ga 3s", "DFT's"]], "BEB_cross_section_Å²": {"12 eV": 0.936, "15 eV": 3.93, "20 eV": 8.16, "30 eV": 13.0, "50 eV": 16.0, "70 eV": 16.1, "100 eV": 15.1, "200 eV": 11.4, "500 eV": 6.63, "1000 eV": 4.04}, "its_peak": {"eV": 60, "Å²": 16.3}, "BEB_rate_coefficient_for_Maxwellian_electrons_m³_per_s": {"kT = 2 eV": 5.6e-16, "kT = 3 eV": 4.7e-15, "kT = 5 eV": 2.9e-14, "kT = 10 eV": 1.3e-13}, "agreement": "Its first level, at 10.31 eV, is 1% above ωB97M-V's vertical ionisation energy without its spin–orbit shift. Its peak is 8% above that on Hartree–Fock's levels, and its rate at kT = 3 eV is 17% above theirs."}, "in_ωB97M-V": {"dipole_moment_D": 0.62, "mean_polarisability_Å³": 15.9}, "atoms_in_ωB97X-D3(BJ)_Å": "Ga 0.000 0.000 0.000; Br 0.608 -1.354 -1.697; Br -0.019 2.226 -0.351; I -0.613 -0.907 2.171", "run_times": ["ωB97X-D3(BJ) relaxations of a neutral species, with its vibrations, and its single points in four functionals and with spin–orbit coupling, and its ions at that structure, its Hartree–Fock orbitals and its dipole in small fields, in PySCF (4 atoms): 668 s on 8 vCPUs (AMD EPYC).", "ωB97X-D3(BJ) single points of a neutral and its cation, with the neutral's Hartree–Fock orbitals and G0W0 levels, in PySCF (4 atoms): 191 s on 4 vCPUs (AMD EPYC)."]}